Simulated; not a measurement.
{"formula": "TaW7", "space_group": "P4/mmm", "property": "surface energy and work function", "of": {"face": "(1 0 0)", "terminations": ["TaW3, with 4 W at 2.25 Å beneath it as cut", "4 W, with TaW3 at 2.25 Å beneath it as cut"]}, "method": {"name": "r²SCAN on a slab", "program": "dft", "known_error": "In our r²SCAN tests, work functions were 0.2 eV too low on average and up to 0.7 (37 faces of 16 crystals), and five elements' mean surface energies within 21% of measurement; compounds' are untested."}, "notes": ["The surface stress is rough: in our test on one face of a metal, it went from 0.8 to 1.9 N/m with the mesh and the thickness.", "The cut breaks 41.9 W–W (2.75 to 3.18 Å) and 14.0 Ta–W (2.77 to 3.18 Å) bonds per nm², for the two new faces together.", "The slab's two sides differ, so its energy and stress are their means, and any pair of numbers is in the order of the terminations.", "The slab is bare and stoichiometric. A learned potential (PET-OMat) chose its cut and starting positions, from which r²SCAN relaxed it, with its middle held. A reconstruction may have been missed, and no other thickness was tried.", "The values leave out spin–orbit coupling."], "structure": {"cell": {"a": 4.498, "c": 6.374}, "sites": [["Ta", "1a", 0, 0, 0], ["W", "1b", 0, 0, 0.5], ["W", "1c", 0.5, 0.5, 0], ["W", "1d", 0.5, 0.5, 0.5], ["W", "4i", 0, 0.5, 0.2524]], "relaxed_in": "r²SCAN", "starting_structure": "a calculated one from the Open Quantum Materials Database", "slab": {"atoms": 24, "thickness_A": 13.5, "surface_cell": {"a": 4.5, "b": 6.37, "gamma": 90.0}}}, "values": {"mean_surface_energy_J_per_m2": 3.47, "work_function_eV": [4.82, 4.82], "mean_tensile_surface_stress_averaged_over_directions_N_per_m": 4.6, "outer_atoms_move_out_from_slab_middle_A": [{"Ta": 0.04, "W": -0.09}, {"W": -0.07}]}, "ground_state": {"method": "r²SCAN", "program": "dft", "energy_above_hull_meV_per_atom": 2, "magnetic_order": "none"}, "run_times": {"this_property": ["The learned potential PET-OMat, first guess at the structure, which DFT may not use (8 atoms): 9 s on 4 vCPUs (AMD EPYC).", "The learned potential PET-OMat, screening and relaxations of candidate slabs, 4 runs (at most 112 atoms): from 16 s (1 face) to 87 s (13 faces) on 16 vCPUs, summing to 2.8 min.", "r²SCAN relaxation in a fixed cell (24 atoms, 54 k-points, cell with vacuum, 5 steps): 4 s on one H100 GPU.", "r²SCAN relaxation in a fixed cell, 5 runs (cell with vacuum): from 15 s (16 atoms, 81 k-points, 4 steps) to 2.1 min (48 atoms, 25 k-points, 6 steps) on 16 vCPUs (AMD EPYC), summing to 6.0 min.", "r²SCAN single point, 5 runs: from 23 s (8 atoms, 1,755 k-points) to 2.8 min (24 atoms, 117 k-points, cell with vacuum) on 4 vCPUs, summing to 5.7 min.", "r²SCAN single point, 6 runs: from 20 s (16 atoms, 1,001 k-points) to 1.7 min (48 atoms, 49 k-points, cell with vacuum) on 16 vCPUs (AMD EPYC), summing to 5.7 min.", "Together these used 4.3 vCPU-hours and 4 s of an H100.", "These runs were for 6 cuts of its faces together."]}}